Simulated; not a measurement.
{"formula": "CsBaB3O6", "space_group": "P321", "property": "point defect", "of": {"defect": "B vacancy", "site": ["B", "6g", 0.2048, 0.5791, 0.7112]}, "method": {"name": "HSE06 supercell at one k-point, with the atoms held where r²SCAN left them after a search in PBEsol, and corrected for its size", "program": "VASP 6.6.1, with our DFT code for the band gap and the permittivities, and pydefect 0.10.1 for the correction"}, "notes": ["Only the nearest neighbours are listed, so longer bonds may be left out.", "The remaining notes are on the crystal's structure and ground state.", "The gap in r²SCAN is typically 20 to 30% too narrow, by our tests."], "caution": "Some of these results are doubtful; see the notes after them.", "structure": {"cell": {"a": 12.556, "c": 7.495}, "sites": [["Cs", "3e", 0.3034, 0, 0], ["Cs", "3e", 0.635, 0, 0], ["Ba", "3f", 0.2962, 0, 0.5], ["Ba", "3f", 0.6311, 0, 0.5], ["B", "6g", 0.0417, 0.9124, 0.7143], ["B", "6g", 0.2048, 0.5791, 0.7112], ["B", "6g", 0.2666, 0.5353, 0.2902], ["O", "6g", 0.0407, 0.1245, 0.2817], ["O", "6g", 0.0853, 0.5009, 0.7041], ["O", "6g", 0.0854, 0.8367, 0.7043], ["O", "6g", 0.208, 0.414, 0.2978], ["O", "6g", 0.2061, 0.6038, 0.2867], ["O", "6g", 0.2487, 0.7066, 0.7145]], "relaxed_in": "r²SCAN", "starting_structure": "a calculated one from the Materials Project"}, "values": {"host_band_gap_eV": 5.67, "stable_charges": [1, 0, -1, -2, -3], "transition_levels": [{"charges": "+1/0", "above_valence_band_eV": 2.28, "below_conduction_band_eV": 3.38}, {"charges": "0/-1", "above_valence_band_eV": 2.38, "below_conduction_band_eV": 3.29}, {"charges": "-1/-2", "above_valence_band_eV": 3.5, "below_conduction_band_eV": 2.16}, {"charges": "-2/-3", "above_valence_band_eV": 4.45, "below_conduction_band_eV": 1.21}]}, "ground_state": {"method": "r²SCAN", "program": "our DFT code", "energy_above_hull_meV_per_atom": 3, "magnetic_order": "none"}, "notes_on_the_results": {"notes": ["Charges from +1 to −3 were calculated, in a supercell of 132 atoms whose images lie 12.6 Å apart. There, at one mean-value k-point, away from Γ, VASP relaxed 36 defect structures with PBEsol, and then, with r²SCAN, the best at each charge that the defect held. A relaxation stops, often at its first step in the second functional, once it is predicted to gain under 4 meV more in the first or 8 meV in the second, and that gain is counted. One that runs out of steps may have up to 50 meV left. The size correction (after Kumagai and Oba) uses a static permittivity taken as 7.3 to 7.6 by axis. In our DFT code's perturbation theory with r²SCAN a polar vibration is too near zero in frequency to fix the permittivity, and that vibration is taken as real and very soft. Of two sites it is on the one that is lowest at a charge of −3, by 0.16 eV in PBEsol. Its other charges were started only there, and on another site its levels may differ.", "VASP then ran HSE06 on five of the defect's structures and on the perfect cell, with the atoms held. Those are the states that were stable in r²SCAN or might become so, and the hybrid hasn't tested any other charge. The valence-band top is the perfect cell's highest level, moved by r²SCAN's step from its k-point to the true top, and the gap of 5.7 eV is HSE06's by our DFT code.", "As the Fermi level rises through the gap, the defect's charge goes from +1 to 0, then −1, then −2, then −3. (+1/0) lies 2.28 eV above the valence-band top and 3.38 eV below the conduction-band bottom. (0/−1) lies 2.38 eV above the valence-band top and 3.29 eV below the conduction-band bottom. (−1/−2) lies 3.50 eV above the valence-band top and 2.16 eV below the conduction-band bottom. (−2/−3) lies 4.45 eV above the valence-band top and 1.21 eV below the conduction-band bottom.", "Counting from the valence-band top, the study from r²SCAN's energies, in the same gap, has (+1/0) at 1.96 eV; (0/−1) at 2.58 eV; (−1/−2) at 3.42 eV; (−2/−3) at 4.44 eV.", "At a charge of −3, one O atom nearby moves 1.4 Å away from the site, and then has 2 B at 1.39 to 1.55 Å. At a charge of −2, with one unpaired electron and 92% of the atoms' spin on one O, one O atom nearby moves 1.4 Å away from the site, and then has 2 B at 1.39 to 1.56 Å. At a charge of −1, one O atom nearby moves 1.1 Å, and then has 1 B at 1.34 Å, while 5 other O atoms move 0.6 to 1.0 Å, and two O have formed a bond of 1.49 Å. At a charge of 0, with one unpaired electron and 85% of the atoms' spin on two O, its 3 nearest O (at first 1.32 to 1.41 Å away) move by up to 0.2 Å outwards and 0.6 Å inwards, and two O have formed a bond of 1.43 Å. At a charge of +1, one O atom nearby moves 1.5 Å, into the empty site, and then has 2 O at 1.46 Å.", "At a charge of +1, HSE06 leaves a force of 0.9 eV/Å, net of any in the perfect cell, on an atom, so that state might gain up to some tenths of an eV by relaxing.", "At a charge of +1, 0 and −1 at least one starting structure didn't settle, or rearranged the whole cell, and is left out. It didn't settle on every site, so a lower one may have been missed. At a charge of −1 or above, the vacancy's holes can bond the anions around it in many ways. So further starting structures brought those anions together, or moved one towards the empty site. The most promising new structures, if any, were also relaxed in r²SCAN, and count where it finds them clearly lower. A still lower one isn't ruled out.", "The charge 0 is stable by only 0.05 eV, which is within this method's error, so it may not be stable at all. HSE06 often makes so wide a gap too narrow, by a few tenths of an eV or, in the widest, by over 2 eV, so levels may lie further from one edge or both than is given, and one just inside the true gap may be missed."], "on_the_method": {"known_error": "This sort of defect wasn't checked systematically, but donors' levels deeper than 0.1 eV were 0.3 eV from measured ones on average, and anion vacancies' 0.5 eV."}}, "run_times": {"this_property": ["Our DFT code, r²SCAN single point (66 atoms, 9 k-points): 33 s on 4 vCPUs (Intel Xeon).", "Our DFT code, HSE06 single point (66 atoms, 9 k-points): 4.0 min on 32 vCPUs (Intel Xeon).", "Our DFT code, r²SCAN single point with band energies (66 atoms, 36 k-points, bands at 4 k-points): 17 s on 16 vCPUs (AMD EPYC).", "Our DFT code, r²SCAN DFPT Γ-point phonons, permittivity and Born charges with their ground state (66 atoms, 9 k-points, further k-points of its own for the field's response): 5.8 min on 16 vCPUs (Intel Xeon).", "pydefect, finite-size charge corrections, 44 runs: 2 to 4 s each on 4 vCPUs (AMD EPYC), summing to 1.9 min.", "Its runs, timed or not, include those on the perfect crystal, and the semilocal search for the defect's structures."]}}